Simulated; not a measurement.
{"formula": "Ca4CuP3", "space_group": "P6_3/mmc", "property": "orbital make-up of the electronic states", "method": {"name": "r²SCAN, with Löwdin's projections of the states", "program": "our DFT code", "known_error": "In our tests on 61 crystals, our DFT code and VASP agreed within 0.05 eV on a centre and 1 point on a share nine times in ten, but another choice of orbitals often changes a share by 10 to 60% of itself, and typically moves a centre by 0.1 eV, or by 0.3 for an early metal's d and 0.7 for a metal's p."}, "notes": ["Our DFT code projects the states on free atoms' orbitals, made orthogonal by Löwdin's method, and our own script averages over energy, so counts and shares are approximate.", "A shell's centre is the mean energy of the middle 80% of its filled states, over all its element's atoms, and its marks are the means around their 10% and 90% points. Its count includes its share of the bonds, so a formally empty shell has one too.", "Energies are from the valence-band top, and states are counted down to −12 eV, or −17 for P 3p. A shell may have gaps between its marks, so its centre is a mean and needn't be a level. Weight in a distant band can pull a mark far out, and the centre too.", "The shares of the highest filled and the lowest empty state are means over any states that are degenerate with them. Those within 0.3 eV can differ, since a flatter band nearby can outweigh that state.", "The rest of the states lies in shells that aren't named, such as most elements' outer s, or in no orbital, as between the atoms. Most metals' empty p shells aren't projected on, so their neighbours' counts and shares take in part of that weight.", "The empty d shell of Ca is projected on for the shares, and not for the counts.", "The d shell of Ca is wide enough to take in part of the neighbours' states, so its weight in the filled states can be too high."], "values": {"filled_shells": {"Cu 3d": {"electrons_per_atom": 9.8, "centre_eV": -2.52, "lower_mark_eV": -3.4, "upper_mark_eV": -1.5}, "P 3p": {"electrons_per_atom": 4.9, "centre_eV": -2.05, "lower_mark_eV": -3.6, "upper_mark_eV": -1.1}}, "shares_within_0.3_eV_of_the_valence_band_top_percent": {"P 3p": 53, "Cu 3d": 27, "Ca 3d": 14, "the rest": 5}, "shares_within_0.3_eV_of_the_conduction_band_bottom_percent": {"Ca 3d": 80, "P 3p": 5, "the rest": 15}, "shares_of_the_highest_filled_state_percent": {"P 3p": 56, "Cu 3d": 27, "Ca 3d": 14, "the rest": 4}, "shares_of_the_lowest_empty_state_percent": {"Ca 3d": 73, "P 3p": 5, "Cu 3d": 1, "the rest": 21}}, "structure": {"cell": {"a": 4.349, "c": 22.825}, "sites": [["Ca", "4e", 0, 0, 0.1684], ["Ca", "4f", "1/3", "2/3", 0.5496], ["Cu", "2c", "1/3", "2/3", 0.25], ["P", "2d", "1/3", "2/3", 0.75], ["P", "4f", "1/3", "2/3", 0.0924]], "relaxed_in": "r²SCAN", "starting_structure": "a calculated one from the Open Quantum Materials Database"}, "ground_state": {"method": "r²SCAN", "program": "our DFT code", "energy_above_hull_meV_per_atom": 105, "magnetic_order": "none"}, "notes_on_the_results": {"notes": ["The remaining notes are on the crystal's structure and ground state.", "At its size, the gap in r²SCAN is typically 20 to 40% too narrow, by our tests, and can be under half the real one."]}, "run_times": {"this_property": ["Our DFT code, r²SCAN single point with density of states, 2 runs (16 atoms, 192 k-points, 675-point k-mesh for the density of states): 20 to 22 s each on 16 vCPUs (AMD EPYC).", "Of these, the runs added for the analysis of the shells (methods run: r²SCAN) used 5.3 vCPU-minutes.", "Of these, the runs added for the analysis of the band edges (methods run: r²SCAN) used 5.9 vCPU-minutes.", "A calculation may also rest on runs that weren't added for it."]}}